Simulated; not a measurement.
{"formula": "BaCe2CoN4", "space_group": "Cmcm", "property": "refractive index and optical absorption", "method": {"name": "r²SCAN by independent particles, moved to HSE06's gap, without excitons, local fields, phonons or spin–orbit coupling", "program": "dft", "known_error": "We have no test on magnets, and in our tests on 54 other crystals with direct gaps over 1.2 eV, it missed the refractive index measured below the gap by 3% on average."}, "notes": ["HSE06 can open a false gap in a magnetic chalcogenide, pnictide or intermetallic compound of V, Cr, Fe, Co or Ni that is really a metal, or make a real gap far too wide: in one of our tests three times the measured one.", "The onsets share the error of HSE06's gap. In our tests on 44 magnetic insulators of 3d metals, HSE06 missed the measured gap, mostly an edge of absorption, by 0.7 eV on average, and was usually too wide.", "The remaining notes are on the crystal's structure and ground state.", "r²SCAN can choose the wrong magnetic order, or give one to a crystal that really has none."], "caution": "Some of these results are doubtful; see the notes after them.", "structure": {"cell": {"a": 3.594, "b": 12.077, "c": 11.821}, "sites": [["Ba", "4c", 0, 0.0991, 0.25], ["Ce", "8f", 0, 0.3668, 0.0519], ["Co", "4c", 0, 0.8328, 0.25], ["N", "4a", 0, 0, 0], ["N", "4c", 0, 0.4124, 0.25], ["N", "8f", 0, 0.2515, 0.6092]], "relaxed_in": "r²SCAN", "starting_structure": "a calculated one from the Alexandria database"}, "values": {"refractive_index_at_long_wavelengths": 3.16, "electronic_permittivity": 9.97, "refractive_index_at_589_nm": 3.83, "refractive_index_at_589_nm_by_polarisation": {"along a": 3.87, "along b": 3.42, "along c": 4.17}, "birefringence_at_long_wavelengths": 0.255, "birefringence_at_589_nm": 0.746, "abbe_number": null, "onset_of_direct_absorption_at_1_per_μm_eV": 1.52, "onset_above_band_gap_eV": 0.04, "onset_of_direct_absorption_at_10_per_μm_eV": 1.72, "direct_absorption_at_589_nm_per_μm": 22, "efficiency_of_an_ideal_solar_cell_0.5_μm_thick_by_direct_absorption_percent": 30.6}, "ground_state": {"method": "r²SCAN", "program": "dft", "energy_above_hull_meV_per_atom": 0, "magnetic_order": "antiferromagnetic"}, "notes_on_the_results": {"notes": ["Every transition is moved up by 0.93 eV, which makes the least direct gap 1.52 eV, as in HSE06. The band gap in HSE06 is 1.49 eV, and without phonons nothing is absorbed between the two.", "The transition across r²SCAN's least direct gap is weak: its Kane energy 2|p|²/m is 0.03 eV, as a mean over polarisations (0.00 along a, 0.00 along b and 0.09 along c). The first transition at that point whose mean Kane energy is 1 eV or more lies 2.92 eV higher.", "The polarisations' onsets lie close together: their spread, from where one reaches 1 per μm to where all do, is 0.06 eV.", "Up to 9 eV, the mean ε₂, smoothed by 0.1 eV, has a peak of 9.1 at 3.4 eV.", "Light of 589 nm lies above the direct gap, so the index there is the real part of a complex one, which we haven't tested and which can change fast with the wavelength. The mean index doesn't rise from 656 nm to 486, where it is 3.30 and 3.24, so it has no Abbe number.", "Sunlight (AM1.5G) offers 29.4 mA/cm² above the band gap of 1.49 eV, of which a film 500 nm thick on a mirror, with no reflection at its front, absorbs 28.0. With only the radiative loss of a perfect absorber with that gap, a film's efficiency would be 30.6%. That is as uncertain as the absorption near the edge.", "The shift exceeds the gap that it corrects, so the strength of the absorption near the edge is uncertain. Where that absorption is strong, the index is uncertain too, even at long wavelengths. In a magnet one shift for all transitions is crude, and those within an ion's own shell, which colour many such crystals, are missing. r²SCAN misplaces the f levels of Ce, so the transitions from or to them are unreliable.", "The order of its spins splits polarisations that the given structure makes alike, so the spread of the onsets is unsure, and the birefringence may owe something to that order.", "The remaining notes are on the crystal's structure and ground state.", "Without a U, the gap in r²SCAN of a compound with moments on an open d shell can be several times too narrow."]}, "run_times": {"this_property": ["HSE06 single point with band energies (32 atoms, 12 k-points, bands at 8 k-points, spin-polarised): 12 min on 16 vCPUs (AMD EPYC).", "r²SCAN single point with independent-particle optics, 2 runs (32 atoms, 90 k-points, spin-polarised): 2.1 min (1 k-point for the optics, 179 empty bands) and 1.9 h (241 empty bands, k·p interpolation between the k-points) on 16 vCPUs (Intel Xeon).", "Together these used 34 vCPU-hours."]}}